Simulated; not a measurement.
{"formula": "Si2SeS3", "space_group": "Cm", "property": "Raman spectrum", "method": {"name": "harmonic modes at Γ, from force constants by displacements in r²SCAN+rVV10, and Born charges and Raman tensors by perturbation theory in r²SCAN, with Placzek's formula for a powder's areas at 532 nm and 300 K, off resonance", "program": "The DFT code, with our own scripts for the modes, their symmetries and their areas", "known_error": "In our tests on 40 insulators, half of 110 measured Raman lines were met within 1.4%, and nine in ten within 7%; the line of largest area was the one that is measured strongest in 8 of 10 crystals (whose spectra we took from memory), and no efficiency was set against a measured one."}, "notes": ["Strongest means of largest area. Widths aren't calculated, and a narrow line may stand taller.", "Only a few kinds of bond are examined in naming a mode's motion, so it may also stretch others.", "Polar modes are given at their transverse frequencies, with only the Raman area that is scattered within about 15 cm⁻¹ of those. Their longitudinal and oblique waves scatter at other frequencies, and are left out of the lines, the total and the shares.", "The remaining notes are on the crystal's structure and ground state.", "The gap in r²SCAN+rVV10 is typically 20 to 30% too narrow, by our tests."], "caution": "Some of these results are doubtful; see the notes after them.", "values": {"lines_allowed_by_symmetry": 15, "strongest_line_cm-1": 389, "strongest_line_percent_of_area": 38, "strongest_line_efficiency_1e-9_per_cm_per_sr": 630, "total_efficiency_1e-9_per_cm_per_sr": 1600, "lines": [{"frequency_cm-1": 69, "symmetry": "A′", "area_percent_of_strongest": 6, "kinetic_energy_and_motion": "S 58%, Se 39%"}, {"frequency_cm-1": 125, "symmetry": "A′", "area_percent_of_strongest": 46, "kinetic_energy_and_motion": "S 77%, Se 20%"}, {"frequency_cm-1": 148, "symmetry": "A″", "area_percent_of_strongest": 24, "kinetic_energy_and_motion": "Se 40%, Si 30%, S 29%"}, {"frequency_cm-1": 168, "symmetry": "A′", "area_percent_of_strongest": 3, "kinetic_energy_and_motion": "S 80%"}, {"frequency_cm-1": 174, "symmetry": "A″", "area_percent_of_strongest": 13, "kinetic_energy_and_motion": "S 53%, Si 46%"}, {"frequency_cm-1": 176, "symmetry": "A′", "area_percent_of_strongest": 8, "kinetic_energy_and_motion": "S 75%, Se 19%"}, {"frequency_cm-1": 293, "symmetry": "A′", "area_percent_of_strongest": 43, "kinetic_energy_and_motion": "S 49%, Se 29%, Si 22%"}, {"frequency_cm-1": 308, "symmetry": "A″", "area_percent_of_strongest": "<1", "kinetic_energy_and_motion": "S 45%, Si 33%, Se 22%"}, {"frequency_cm-1": 389, "symmetry": "A′", "area_percent_of_strongest": 100, "kinetic_energy_and_motion": "S 76%, Si 16%"}, {"frequency_cm-1": 403, "symmetry": "A″", "area_percent_of_strongest": 5, "kinetic_energy_and_motion": "S 52%, Si 46%; stretches Si–S and Si–Se"}, {"frequency_cm-1": 430, "symmetry": "A″", "area_percent_of_strongest": 3, "kinetic_energy_and_motion": "Si 54%, S 46%; stretches Si–S"}, {"frequency_cm-1": 457, "symmetry": "A″", "area_percent_of_strongest": "<1", "kinetic_energy_and_motion": "Si 67%, S 33%; stretches Si–S"}, {"frequency_cm-1": 531, "symmetry": "A′", "area_percent_of_strongest": 3, "kinetic_energy_and_motion": "Si 63%, S 32%; stretches Si–Se and Si–S"}, {"frequency_cm-1": 576, "symmetry": "A′", "area_percent_of_strongest": "<1", "kinetic_energy_and_motion": "Si 58%, S 41%; stretches Si–S"}, {"frequency_cm-1": 604, "symmetry": "A′", "area_percent_of_strongest": 7, "kinetic_energy_and_motion": "Si 71%, S 28%; stretches Si–S"}], "optical_modes_by_where_symmetry_allows_them": {"Raman and infrared": "9A′ + 6A″"}, "mean_electronic_permittivity": 4.11}, "structure": {"cell": {"a": 11.173, "b": 5.597, "c": 5.618, "beta": 119.97}, "sites": [["Si", "4b", 0, 0.2472, 0], ["Se", "2a", 0.3722, 0, 0.6461], ["S", "2a", 0.1181, 0, 0.9115], ["S", "2a", 0.6164, 0, 0.3186], ["S", "2a", 0.8865, 0, 0.1012]], "relaxed_in": "r²SCAN+rVV10", "starting_structure": "a calculated one from the Open Quantum Materials Database"}, "ground_state": {"method": "r²SCAN+rVV10", "program": "dft", "energy_above_hull_meV_per_atom": 13, "magnetic_order": "none"}, "notes_on_the_results": {"notes": ["In the vibration at 389 cm⁻¹, with the largest move of an atom taken as 0.1 Å, the first-order changes of length include +0.03 to +0.05 Å for Si–S (2.14 Å long) and +0.07 Å for Si–Se (2.27 Å long).", "For the three strongest lines, the sites with at least 15% of the kinetic energy are: S3 (36%), S1 (35%) and Si (16%) in the A′ line at 389 cm⁻¹; S3 (39%), S1 (34%) and Se (20%) in the A′ line at 125 cm⁻¹; S2 (41%), Se (29%) and Si (22%) in the A′ line at 293 cm⁻¹. An element's sites are numbered in the structure's order.", "In its harmonic spectrum, by frozen waves, a mode at Γ or on the zone's boundary is too soft, beside the calculation's noise, to be sure of its frequency or that it's real."]}, "run_times": {"this_property": ["r²SCAN+rVV10 finite-difference Γ-point phonons with their ground state (6 atoms, 4×4×4 k-mesh): 37 s on 16 vCPUs (AMD EPYC).", "r²SCAN DFPT permittivity and Born charges with their ground state (6 atoms, 4×4×4 k-mesh, further k-points of its own for the field's response): 12 s on 16 vCPUs (AMD EPYC).", "r²SCAN DFPT Raman tensors and χ⁽²⁾ with their ground state (6 atoms, 3×3×3 k-mesh, 5×5×5 k-mesh for the density and further k-points of its own for the field's response): 25 s on 16 vCPUs (AMD EPYC).", "Together these used 20 vCPU-minutes."]}}